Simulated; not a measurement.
{"material": "amorphous SiO₂/largely crystalline HfO₂ with an oxide layer of 75% Y and 25% W", "family": "dipole layers between amorphous silica and largely crystalline hafnia", "design": {"dopant": "Y", "codopant": "W", "share": 25}, "added_cations_1e14_per_cm2": {"W": 1.81, "Y": 5.44}, "method": "Learned potentials made this structure. NEP89 quenched the two films, and PET-MAD relaxed them, and then, with every mass set to 25 u, melted the middle of the stack at 5000 K, held it at 3200 K for 4.5 ps, cooled it to 1400 K in 9 ps and then to 100 K, and relaxed it. r²SCAN at 500 eV (PAW, Γ point, dipole correction) then relaxed it for up to 12 steps, towards 0.12 eV/Å. Atoms tagged 0 stayed where the potentials put them, and those tagged 2 moved as one body. The undoped stacks' and crystalline oxides' values were calculated beforehand in the DFT code, with the same PAW files. A threshold shift is the vacuum step of a blank, which is the same stack with a layer of HfO₂, less this stack's.", "check_against_measurements": "This method missed its check: for six elements, differences between mean shifts were 0.32 V off, where 0.25 was allowed and predicting no change gives 0.44. That supports a large change's direction, and not its size. The other quantities are unchecked. No measured shift was compared for W. Measured with Y alone, in other stacks: −0.14 V for 0.1 nm of its oxide, and −0.22 V for 0.7 nm (Zheng et al., IEEE Transactions on Electron Devices, 2022).", "limits": "There is no silicon channel, gate metal or fixed charge, and the layer was put at the interface by hand. The potentials have no explicit long-range electrostatics. PET-MAD's energies favour large dipoles more than r²SCAN's do, so it probably exaggerates differences between layers. The slab's free faces can set its gap. The melt's height is fixed by an assumed volume for each oxide, which the added thickness mostly repeats.", "note": "This is one small glass. Its step scatters from glass to glass by 0.6 to 1.2 V, depending on the layer, so only the mean of many is a prediction. A state's shares are as the DFT code divides it among the atoms, and another division would give other shares.", "zero_of_the_shifts": "The blank only adds HfO₂ to HfO₂, which should shift nothing, yet its vacuum step lies 0.26 ± 0.05 V from that of the stack with no layer, for an unknown cause. So the zero of these shifts is unsure by about that much, and those from the blank were mostly more negative than the measured ones.", "threshold_shift_of_all_cells_V": {"mean": -0.401, "standard_error": 0.072, "cells": 128, "mean_from_the_stack_with_no_layer": -0.137}, "r2SCAN": {"vacuum_step_hafnia_less_silica_eV": -0.838, "slab_gap_eV": 3.153, "highest_filled_state_shares": {"O": 0.94, "Si": 0.03, "Hf": 0.02, "W": 0.0, "Y": 0.01}, "lowest_empty_state_shares": {"O": 0.37, "Si": 0.0, "Hf": 0.1, "W": 0.51, "Y": 0.02}, "threshold_shift_V": -0.984, "largest_force_left_eV_per_angstrom": 0.1, "dopants": {"W": {"effective_coordination_number": 4.5, "oxygen_bond_angstrom": 1.829, "share_of_its_oxygens_on_Si": 0.0, "share_of_its_oxygens_on_Hf": 0.44}, "Y": {"effective_coordination_number": 5.19, "oxygen_bond_angstrom": 2.271, "share_of_its_oxygens_on_Si": 0.37, "share_of_its_oxygens_on_Hf": 0.56}}, "Si_O_Si_bridges": 42, "oxygens_on_one_Si": 12, "O_O_bonds": 0}, "structure_from_the_learned_potentials": {"cell_angstrom": [10.5, 10.5, 30.0], "elements": "O O Si O O O O O O Si Si Si Si O O Si O Si O O O Si Si O O Si O O Si O O O O Si O Si Si O O Si O O O O O O O O Si O O O Si O O O O Si Si Si Si O Si Si O O O O O Si O O Hf O O Hf O Hf Hf O O O Hf Hf O O Hf O Hf O Hf O O O Hf O Hf O O O O O Hf O O O O O O O O O O O O O O O O Hf O O Hf Hf O O O Hf O O Hf Hf O O O Hf O O Hf Hf O Hf Hf Hf O W W O O Y O Y O Y O O O O O Y O O Y Y O O O", "tags": "11001001010010001110111011101010100111100110100101100101011000010011101021212121212121112222221211111221222211121111211111121122221122221221212211111111111111111111111", "positions_angstrom": [[9.99, 2.604, 14.558], [4.322, 8.627, 10.064], [0.344, 5.976, 6.379], [9.718, 9.804, 5.568], [4.431, 3.072, 10.85], [4.152, 6.838, 8.066], [7.251, 0.693, 5.452], [6.061, 5.115, 10.578], [0.529, 8.757, 7.687], [7.136, 0.011, 11.588], [0.458, 9.596, 9.059], [3.5, 6.407, 6.639], [2.033, 6.439, 14.611], [6.832, 5.11, 6.929], [0.654, 3.058, 8.111], [5.507, 4.121, 6.798], [6.92, 10.362, 9.952], [1.323, 8.896, 13.032], [8.114, 5.626, 9.289], [6.113, 8.684, 8.072], [1.825, 2.427, 10.334], [5.634, 3.676, 9.867], [7.668, 5.534, 10.81], [4.323, 5.068, 6.182], [8.271, 9.427, 12.04], [9.232, 8.336, 11.374], [0.416, 1.292, 16.576], [5.189, 3.599, 8.306], [0.55, 2.111, 9.398], [5.562, 2.706, 5.926], [4.774, 3.894, 15.728], [8.28, 10.356, 7.655], [7.847, 1.489, 11.894], [6.818, 10.139, 8.339], [4.544, 0.043, 5.536], [9.593, 2.08, 16.046], [8.069, 10.104, 16.859], [3.522, 0.533, 10.888], [9.714, 8.957, 9.926], [5.759, 1.071, 6.089], [3.595, 9.379, 7.686], [0.991, 5.551, 13.805], [7.006, 2.812, 9.892], [9.48, 6.137, 7.309], [2.859, 2.39, 12.771], [8.721, 3.647, 7.66], [3.735, 7.748, 5.677], [1.779, 9.277, 9.919], [0.486, 8.895, 6.052], [9.684, 2.36, 10.23], [3.488, 5.694, 14.54], [1.92, 6.02, 6.857], [4.563, 8.34, 8.49], [8.361, 4.232, 11.591], [1.916, 9.595, 5.608], [8.353, 6.688, 14.025], [0.292, 7.362, 5.483], [3.125, 9.461, 10.773], [3.14, 2.059, 11.197], [8.717, 0.44, 6.184], [3.476, 9.358, 6.058], [0.119, 4.393, 5.901], [10.071, 3.192, 6.895], [8.26, 2.697, 10.924], [9.642, 1.796, 6.182], [0.574, 0.648, 8.683], [2.759, 8.848, 12.219], [0.087, 8.142, 12.259], [8.209, 1.168, 16.067], [8.234, 5.179, 7.796], [5.866, 10.302, 12.51], [5.866, 0.78, 7.685], [6.619, 5.845, 23.021], [7.667, 4.256, 15.369], [4.87, 6.958, 22.73], [6.176, 1.857, 18.964], [6.617, 4.472, 24.493], [6.354, 2.695, 15.873], [1.371, 3.181, 24.121], [6.595, 5.82, 20.883], [3.121, 4.472, 24.492], [6.406, 0.528, 20.826], [8.37, 8.431, 24.117], [4.998, 9.465, 20.51], [1.372, 9.686, 22.534], [2.644, 1.602, 18.15], [9.016, 3.712, 20.532], [10.157, 0.406, 20.874], [3.118, 5.845, 23.019], [3.119, 9.722, 24.493], [10.12, 0.598, 23.017], [10.12, 4.474, 24.494], [3.12, 2.031, 24.548], [6.62, 7.281, 24.546], [7.939, 5.165, 17.261], [1.371, 4.436, 22.537], [5.573, 7.676, 17.598], [7.425, 7.044, 18.269], [7.696, 0.075, 18.391], [4.79, 7.81, 19.416], [8.477, 5.009, 19.207], [8.368, 4.436, 22.538], [8.37, 3.181, 24.121], [0.344, 3.505, 19.758], [10.12, 2.033, 24.545], [3.119, 7.28, 24.544], [4.87, 1.71, 22.731], [10.12, 7.284, 24.545], [5.407, 1.345, 17.005], [1.925, 6.436, 16.274], [9.435, 9.3, 16.774], [8.368, 9.686, 22.533], [8.303, 6.936, 11.353], [4.31, 8.969, 16.715], [9.588, 6.031, 16.527], [3.157, 5.704, 20.871], [8.369, 6.96, 22.73], [8.028, 2.187, 19.907], [5.048, 3.291, 19.752], [1.347, 5.425, 20.073], [6.044, 5.241, 13.205], [7.022, 8.582, 20.576], [8.335, 10.226, 20.31], [6.619, 0.595, 23.021], [4.76, 0.085, 18.845], [3.139, 10.23, 20.873], [10.119, 9.724, 24.487], [1.371, 8.431, 24.117], [4.869, 9.683, 22.536], [1.371, 1.712, 22.73], [3.309, 4.929, 16.632], [1.126, 2.893, 17.843], [4.871, 4.434, 22.535], [6.62, 2.031, 24.547], [6.62, 9.722, 24.492], [4.87, 8.429, 24.119], [6.344, 6.337, 16.13], [8.369, 1.712, 22.729], [3.119, 0.595, 23.021], [8.212, 7.015, 20.144], [1.369, 6.961, 22.729], [4.9, 5.207, 20.003], [10.119, 5.846, 23.021], [4.871, 3.18, 24.119], [1.178, 7.18, 19.231], [6.63, 6.506, 14.314], [3.458, 0.088, 17.439], [6.858, 3.414, 17.754], [5.618, 1.947, 14.18], [1.571, 1.596, 14.532], [3.252, 0.521, 15.64], [1.214, 9.382, 20.29], [0.996, 10.394, 13.446], [4.469, 3.752, 13.55], [9.978, 5.822, 20.954], [9.627, 3.35, 17.09], [6.796, 9.356, 16.203], [4.681, 5.752, 17.996], [2.218, 4.573, 18.41], [0.344, 7.757, 17.241], [5.775, 7.982, 13.949], [9.484, 8.577, 19.762], [5.331, 10.188, 14.592], [9.659, 4.873, 14.56], [1.737, 8.018, 14.352], [2.014, 3.446, 16.09], [2.05, 9.58, 18.005]]}, "structure_after_r2SCAN": {"cell_angstrom": [10.5, 10.5, 30.0], "elements": "O O Si O O O O O O Si Si Si Si O O Si O Si O O O Si Si O O Si O O Si O O O O Si O Si Si O O Si O O O O O O O O Si O O O Si O O O O Si Si Si Si O Si Si O O O O O Si O O Hf O O Hf O Hf Hf O O O Hf Hf O O Hf O Hf O Hf O O O Hf O Hf O O O O O Hf O O O O O O O O O O O O O O O O Hf O O Hf Hf O O O Hf O O Hf Hf O O O Hf O O Hf Hf O Hf Hf Hf O W W O O Y O Y O Y O O O O O Y O O Y Y O O O", "tags": "11001001010010001110111011101010100111100110100101100101011000010011101021212121212121112222221211111221222211121111211111121122221122221221212211111111111111111111111", "positions_angstrom": [[10.012, 2.523, 14.488], [4.318, 8.607, 10.061], [0.344, 5.976, 6.379], [9.718, 9.804, 5.568], [4.448, 3.049, 10.836], [4.152, 6.838, 8.066], [7.251, 0.693, 5.452], [6.071, 5.099, 10.556], [0.529, 8.757, 7.687], [7.163, -0.004, 11.58], [0.458, 9.596, 9.059], [3.5, 6.407, 6.639], [2.039, 6.386, 14.59], [6.832, 5.11, 6.929], [0.654, 3.058, 8.111], [5.507, 4.121, 6.798], [6.939, 10.36, 9.945], [1.321, 8.839, 13.0], [8.131, 5.614, 9.289], [6.113, 8.684, 8.072], [1.852, 2.415, 10.3], [5.647, 3.659, 9.86], [7.672, 5.522, 10.804], [4.323, 5.068, 6.182], [8.312, 9.428, 12.03], [9.24, 8.316, 11.353], [0.445, 1.197, 16.489], [5.189, 3.599, 8.306], [0.559, 2.107, 9.393], [5.562, 2.706, 5.926], [4.788, 3.817, 15.69], [8.28, 10.356, 7.655], [7.858, 1.479, 11.883], [6.818, 10.139, 8.339], [4.544, 0.043, 5.536], [9.614, 1.98, 15.968], [8.124, 9.982, 16.762], [3.543, 0.512, 10.862], [9.71, 8.95, 9.906], [5.759, 1.071, 6.089], [3.595, 9.379, 7.686], [1.024, 5.468, 13.785], [7.022, 2.801, 9.875], [9.48, 6.137, 7.309], [2.857, 2.359, 12.734], [8.721, 3.647, 7.66], [3.735, 7.748, 5.677], [1.775, 9.275, 9.922], [0.486, 8.895, 6.052], [9.705, 2.358, 10.237], [3.516, 5.675, 14.526], [1.92, 6.02, 6.857], [4.563, 8.34, 8.49], [8.375, 4.22, 11.576], [1.916, 9.595, 5.608], [8.359, 6.621, 13.991], [0.292, 7.362, 5.483], [3.127, 9.445, 10.768], [3.157, 2.037, 11.168], [8.717, 0.44, 6.184], [3.476, 9.358, 6.058], [0.119, 4.393, 5.901], [10.071, 3.192, 6.895], [8.272, 2.685, 10.913], [9.642, 1.796, 6.182], [0.574, 0.648, 8.683], [2.77, 8.82, 12.209], [0.103, 8.075, 12.208], [8.244, 1.049, 15.987], [8.234, 5.179, 7.796], [5.888, 10.262, 12.482], [5.866, 0.78, 7.685], [6.667, 5.65, 22.952], [7.694, 4.122, 15.306], [4.918, 6.763, 22.66], [6.241, 1.689, 18.863], [6.665, 4.277, 24.424], [6.349, 2.598, 15.777], [1.419, 2.986, 24.052], [6.634, 5.639, 20.814], [3.169, 4.277, 24.422], [6.474, 0.362, 20.753], [8.418, 8.236, 24.047], [5.037, 9.347, 20.436], [1.42, 9.492, 22.465], [2.702, 1.505, 18.037], [9.064, 3.541, 20.452], [10.199, 0.199, 20.803], [3.166, 5.65, 22.949], [3.167, 9.527, 24.424], [10.168, 0.403, 22.948], [10.168, 4.28, 24.424], [3.168, 1.836, 24.478], [6.668, 7.086, 24.476], [7.955, 5.012, 17.2], [1.419, 4.241, 22.468], [5.61, 7.545, 17.554], [7.441, 6.879, 18.214], [7.739, -0.076, 18.303], [4.804, 7.708, 19.345], [8.496, 4.838, 19.141], [8.416, 4.241, 22.469], [8.418, 2.986, 24.051], [0.391, 3.345, 19.67], [10.168, 1.838, 24.476], [3.167, 7.086, 24.474], [4.918, 1.515, 22.661], [10.168, 7.089, 24.475], [5.453, 1.165, 16.865], [1.924, 6.367, 16.249], [9.506, 9.208, 16.679], [8.416, 9.491, 22.464], [8.282, 6.938, 11.33], [4.371, 8.867, 16.645], [9.595, 5.904, 16.474], [3.211, 5.51, 20.809], [8.417, 6.766, 22.66], [8.083, 2.031, 19.805], [5.101, 3.093, 19.684], [1.398, 5.262, 20.022], [6.062, 5.17, 13.169], [7.069, 8.41, 20.5], [8.385, 10.029, 20.216], [6.667, 0.4, 22.951], [4.806, -0.016, 18.776], [3.184, 10.105, 20.818], [10.167, 9.529, 24.417], [1.419, 8.236, 24.048], [4.917, 9.488, 22.466], [1.419, 1.518, 22.661], [3.325, 4.862, 16.587], [1.165, 2.78, 17.756], [4.919, 4.239, 22.466], [6.668, 1.836, 24.477], [6.668, 9.527, 24.422], [4.918, 8.234, 24.05], [6.35, 6.214, 16.066], [8.417, 1.517, 22.66], [3.167, 0.4, 22.952], [8.249, 6.834, 20.079], [1.417, 6.766, 22.659], [4.947, 5.001, 19.952], [10.167, 5.652, 22.952], [4.919, 2.985, 24.05], [1.252, 7.029, 19.217], [6.631, 6.455, 14.264], [3.499, -0.03, 17.353], [6.88, 3.258, 17.675], [5.588, 1.91, 14.086], [1.593, 1.517, 14.473], [3.255, 0.39, 15.557], [1.282, 9.207, 20.229], [0.968, 10.336, 13.382], [4.447, 3.728, 13.514], [10.017, 5.642, 20.882], [9.646, 3.238, 17.025], [6.867, 9.206, 16.117], [4.724, 5.613, 17.967], [2.247, 4.456, 18.341], [0.308, 7.619, 17.251], [5.77, 7.921, 13.88], [9.527, 8.385, 19.617], [5.365, 10.107, 14.566], [9.669, 4.785, 14.487], [1.726, 7.956, 14.316], [2.048, 3.37, 16.007], [2.109, 9.468, 17.958]]}, "run_times": ["melt and quench of 2 cells with the learned potential PET-MAD, 64 runs (167 atoms): 2,083 to 6,681 s each on 4 vCPUs (AMD EPYC, Intel Xeon).", "r²SCAN relaxation, 128 runs (167 atoms): 107 to 625 s each on 16 vCPUs (AMD EPYC, Intel Xeon).", "HSE06 single point, 4 runs (167 atoms): 434 to 575 s each on 16 vCPUs (AMD EPYC)."]}